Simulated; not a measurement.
{"formula": "Cs3Sm3NpS8", "space_group": "R-3m", "property": "refractive index and optical absorption", "method": {"name": "r²SCAN+rVV10 by independent particles, moved to HSE06's gap, without excitons, local fields, phonons or spin–orbit coupling", "program": "Our DFT code (and our DFT code for the ground state's spin–orbit coupling)", "known_error": "We have no test on magnets or with 4f electrons held in the core, and in our tests on 54 other crystals with direct gaps over 1.2 eV, it missed the refractive index measured below the gap by 3% on average."}, "notes": ["Spin–orbit coupling, which is left out, splits a partly filled f shell, and may change the gap and this spectrum markedly.", "The onsets share the error of HSE06's gap. We have no test on such magnets, and in our tests on four magnetic dioxides of actinides HSE06 missed the measured gap by 0.3 eV on average.", "The remaining notes are on the crystal's structure and ground state.", "Sm is calculated as trivalent, with its 4f electrons held in the core, so their moment and levels are left out. Its PAW file is pslibrary's, regenerated with an added f projector that was set by agreement with VASP.", "Sm's empty 4f level may really lie below the conduction band, and narrow the gap.", "A partly filled 5f shell has several states in r²SCAN, and a calculation can end in one that is up to 0.1 eV per atom above the lowest, with another gap and another ranking of the magnetic orders.", "The ground state's moments on neptunium are the spins alone, without the orbital moments that spin–orbit coupling brings. The real moments on neptunium, and their order, may be quite different, or they may vanish.", "r²SCAN puts the filled 5f levels of neptunium too high and the empty ones too low, so the real gap may be much wider than r²SCAN's.", "With spin–orbit coupling a gap in r²SCAN+rVV10 is usually too narrow, so it needn't be nearer the real one than the gap without.", "r²SCAN+rVV10 can choose the wrong magnetic order, or give one to a crystal that really has none."], "caution": "Some of these results are doubtful; see the notes after them.", "values": {"refractive_index_at_long_wavelengths": 2.1, "electronic_permittivity": 4.39, "refractive_index_at_589_nm": 2.18, "refractive_index_at_589_nm_by_polarisation": {"across c": 2.23, "along c": 2.08}, "birefringence_at_long_wavelengths": 0.115, "birefringence_at_589_nm": 0.145, "abbe_number": 16, "onset_of_direct_absorption_at_1_per_μm_eV": 2.99, "onset_above_band_gap_eV": 0.1, "onset_of_direct_absorption_at_10_per_μm_eV": 3.79, "direct_absorption_at_589_nm_per_μm": 0, "efficiency_of_an_ideal_solar_cell_0.5_μm_thick_by_direct_absorption_percent": 2.8}, "structure": {"cell": {"a": 8.194, "c": 24.44}, "sites": [["Cs", "9d", 0.5, 0, 0.5], ["Sm", "9e", 0.5, 0, 0], ["Np", "3a", 0, 0, 0], ["S", "6c", 0, 0, 0.2718], ["S", "18h", 0.1613, 0.8387, 0.06]], "relaxed_in": "r²SCAN+rVV10", "starting_structure": "a calculated one from the Alexandria database"}, "ground_state": {"method": "r²SCAN+rVV10", "program": "Our DFT code, and our DFT code for spin–orbit coupling", "energy_above_hull_meV_per_atom": 0, "magnetic_order_without_4f_moments": "antiferromagnetic"}, "notes_on_the_results": {"notes": ["Every transition is moved up by 1.31 eV, which makes the least direct gap 2.89 eV, as in HSE06. That is also its band gap.", "The transition across r²SCAN+rVV10's least direct gap is forbidden or nearly so: its Kane energy 2|p|²/m is under 0.01 eV. The first transition at that point whose mean Kane energy is 1 eV or more lies 1.59 eV higher.", "Some polarisation reaches 1 per μm at 2.92 eV, but from 3.09 to 3.44 eV none does, and only at 3.49 eV do they all. By axis, it is first reached at 2.95 eV across c and 3.44 eV along c. In between, the strongest absorption falls back to 0.14 per μm, at 3.14 eV.", "Up to 10 eV, the mean ε₂, smoothed by 0.1 eV, has peaks of 1.8 at 4.0 eV, 4.8 at 5.5 eV and 7.3 at 8.0 eV.", "The mean indices, the absorption, its onsets and the efficiency are from n and k averaged over the three principal polarisations, whose permittivities are the eigenvalues of the complex tensor. The electronic permittivity is the mean of those eigenvalues in the static limit, and so needn't be the mean index squared.", "Sunlight (AM1.5G) offers 2.5 mA/cm² above the band gap of 2.89 eV, of which a film 500 nm thick on a mirror, with no reflection at its front, absorbs 1.2. With only the radiative loss of a perfect absorber with that gap, a film's efficiency would be 2.8%.", "In a magnet one shift for all transitions is crude, and those within an ion's own shell, which colour many such crystals, are missing. With Np, spin–orbit coupling could lower the edge by anything from almost nothing to about 1.2 eV, and no value from this spectrum is corrected for that. If p, d or f levels of Np form a band edge, spin–orbit coupling mixes them, which can brighten a weak or forbidden transition, though not one that parity forbids, and can shrink the spread between polarisations. The 4f electrons of Sm are held in the core, so every transition from or to them is missing, and the real crystal can absorb light below these onsets. r²SCAN+rVV10 misplaces the f levels of Np, so the transitions from or to them are unreliable.", "The order of its spins splits polarisations that the given structure makes alike, so the spread of the onsets is unsure, and the birefringence may owe something to that order.", "A weaker band lies below the main absorption, and the onset at 1 per μm may be either's.", "The remaining notes are on the crystal's structure and ground state.", "The earlier builds can't add it with PAW files that hold 4f electrons in the core. The runs started from the ground state's moments, but not from its filling of the f orbitals, and may have ended in another. The two runs' gaps are 1.38 eV with the coupling and 1.55 eV without it, and the gap that is given adds that change to the ground state's own. The run with the coupling was started afresh, and also from the state without it. The starts ended within 0.1 meV per atom of each other, and the first is given."]}, "run_times": {"this_property": ["Our DFT code, HSE06 single point with band energies, 2 runs (30 atoms, 8 k-points, bands at 4 k-points, spin-polarised): 14 to 15 min each on 32 vCPUs (Intel Xeon).", "Our DFT code, PBEsol+U single point, 2 runs (30 atoms, 4 k-points, spin-polarised): 72 s to 2.6 min each on 4 vCPUs (Intel Xeon).", "Our DFT code, PBEsol+U search for the lowest filling of the orbitals (30 atoms, 4 k-points, spin-polarised, light settings): 6.3 min on 4 vCPUs (Intel Xeon).", "Our DFT code, r²SCAN+rVV10 single point with independent-particle optics, 2 runs (30 atoms, 48 k-points, spin-polarised): 6.6 min (1 k-point for the optics, 112 empty bands) and 1.7 h (218 empty bands, k·p interpolation between the k-points) on 16 vCPUs (Intel Xeon).", "Together these used 46 vCPU-hours."]}}